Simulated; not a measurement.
{"formula": "CsTl2NpCl6", "space_group": "P2_1/c", "property": "relaxed structure and formation energy", "method": {"name": "r²SCAN+U (U = 1 eV on Np)", "program": "dft", "known_error": "On 18 oxides and halides of Np and Pu in our tests, each left out of the fit of its elements' energies, it missed measured formation enthalpies by 0.04 eV per atom on average, but, partly against estimated enthalpies, it put some halides 0.05 to 0.27 too low."}, "notes": ["A learned potential took the relaxation's first steps, and DFT finished it. No distortion of lower symmetry was looked for, except any that an order of spins or orbitals brings, so the crystal may be unstable against one.", "The values with spin–orbit coupling rest on a further run, with no atom moved and the spins started along c. All the others leave it out.", "The hull is built from a list of measured and predicted phases of these elements, in the same method. Most of those were relaxed by a learned potential and then loosely by DFT, which in a few left the potential's cell as it was.", "The energies of the metals with a U, and of O₂, F₂ and Cl₂, each have a shift that is fitted to measured formation enthalpies.", "In our tests on halides, partly against estimated enthalpies, the method favoured trivalent Np too much, by up to 0.25 eV per atom, which bears on the energy above the hull.", "A label such as Cl1 counts that element's sites, in the structure's order.", "The formation energy is relative to bcc Cs, hcp Tl, Np's fitted energy and Cl₂'s fitted energy.", "Our list of phases has no other structure of this formula, so none was compared.", "The moments on neptunium are the spins alone, without the orbital moment, which opposes the spin and is usually as large or larger. The real moments on neptunium, and their order, may be quite different, or they may vanish.", "Neptunium has no stable isotope, so this crystal is radioactive.", "The formation energy isn't corrected for spin–orbit coupling.", "In our tests on NpO₂ and PuO₂, the gap in r²SCAN+U was 0.9 to 1.4 eV too narrow (against the measured gaps in McCleskey et al., J. Appl. Phys. 113, 013515, 2013).", "With spin–orbit coupling a gap in r²SCAN+U is usually too narrow, so it needn't be nearer the real one than the gap without.", "r²SCAN+U can choose the wrong magnetic order, or give one to a crystal that really has none."], "caution": "Some of these results are doubtful; see the notes after them.", "structure": {"cell": {"a": 7.594, "b": 8.715, "c": 12.824, "beta": 122.11}, "sites": [["Cs", "2a", 0, 0, 0], ["Tl", "4e", 0.2051, 0.0553, 0.726], ["Np", "2d", 0.5, 0, 0.5], ["Cl", "4e", 0.1581, 0.1497, 0.4722], ["Cl", "4e", 0.2323, 0.7447, 0.8857], ["Cl", "4e", 0.4344, 0.111, 0.2805]], "relaxed_in": "r²SCAN+U (U = 1 eV on Np)", "before_relaxation": {"source": "a calculated one from the Alexandria database", "space_group": "P2_1/c", "cell": {"a": 7.729, "b": 8.68, "c": 13.332, "beta": 123.03}, "sites": [["Cs", "2a", 0, 0, 0], ["Tl", "4e", 0.2077, 0.0479, 0.7198], ["Np", "2d", 0.5, 0, 0.5], ["Cl", "4e", 0.1672, 0.1518, 0.4747], ["Cl", "4e", 0.2344, 0.7448, 0.8907], ["Cl", "4e", 0.4241, 0.107, 0.2855]]}}, "values": {"formation_energy_eV_per_atom": -1.903, "energy_above_hull_meV_per_atom": 33, "band_gap_eV": 2.81, "gap_is_direct": false, "least_direct_gap_eV": 2.82, "density_g_per_cm3": 4.58, "volume_Å3_per_atom": 35.95, "magnetic_order": "ferromagnetic", "kind_of_order_is_decided_in_this_method": false, "net_moment_μB_per_formula_unit": 4.0, "band_gap_with_spin_orbit_eV": 2.35, "dimensions_of_bonding": 3, "is_polar": false, "nearest_neighbours_Å": {"Np–Cl": 2.75, "Tl–Cl": 3.13, "Cs–Cl": 3.37}, "neighbours": {"Cs": "6 Cl (2 at 3.37, 2 at 3.48 and 2 at 3.60 Å)", "Tl": "6 Cl at 3.13 to 3.33 Å", "Np": "6 Cl (2 at 2.75, 2 at 2.76 and 2 at 2.77 Å) [NpCl₆ octahedron, angles 85 to 95°]", "Cl1": "1 Np at 2.75 Å, 2 Tl at 3.13 and 3.19 Å and 1 Cs at 3.37 Å", "Cl2": "1 Np at 2.77 Å, 2 Tl at 3.28 and 3.33 Å and 1 Cs at 3.60 Å", "Cl3": "1 Np at 2.76 Å, 2 Tl at 3.14 and 3.27 Å and 1 Cs at 3.48 Å"}, "lowest_mixture_of_other_formulas": [{"formula": "Cs2NpCl5", "space_group": "Pnma", "share_of_atoms": 0.4, "formation_energy_eV_per_atom": -2.408, "structure_is_by_analogy": true}, {"formula": "Tl2NpCl5", "space_group": "Pnma", "share_of_atoms": 0.4, "formation_energy_eV_per_atom": -1.848, "structure_is_from": "Alexandria"}, {"formula": "TlCl", "space_group": "Cmcm", "share_of_atoms": 0.2, "formation_energy_eV_per_atom": -1.166, "structure_is_from": "the Materials Project"}], "energy_above_that_mixture_meV_per_atom": 33}, "notes_on_the_results": {"notes": ["Through its 6 Cl, Tl shares edges with 1 Tl and 2 Np, and corners with 4 Tl (Tl–Cl–Tl 115 to 141°) and 2 Np. Through its 6 Cl, Np shares edges with 4 Tl, and corners with 4 Tl. That count leaves out Cs.", "The magnetic order is undecided, since the lowest states are too close to rank with confidence. The spins lie 7.6 Å or more apart and hardly couple, so they would be paramagnetic at all but the lowest temperatures.", "Occupations of the f shells' natural orbitals, out of 1 for each spin, with U = 1 eV on Np: Np, majority 1.00 × 4, 0.04 × 2, 0.01 and minority 0.04 × 2, 0.03, 0.01 × 3, 0.00. These 5f orbitals are found without spin–orbit coupling, which would mix them, so the real states are combinations of them.", "The electrons with a U may settle in several states, and this is the lowest that a search found in this cell.", "The band gap is indirect, from Γ to a point near k = (0.33, 0.11, −0.78). Both edges of the gap belong to the majority spin. The least direct gap within one spin lies at a point near k = (0.29, 0.17, 0.21). Here k is in the reciprocal axes of the conventional cell."]}, "run_times": {"relaxation_and_ground_state": ["The learned potential PET-OMat, first guess at the structure, which DFT may not use (20 atoms): 10 s on 4 vCPUs (AMD EPYC).", "r²SCAN+U single point, 5 runs (20 atoms, spin-polarised): from 76 s to 14 min (both of those: 12 k-points) on 4 vCPUs (Intel Xeon), summing to 20 min.", "r²SCAN+U single point, 8 runs (spin-polarised, light settings): from 19 s (20 atoms, 12 k-points) to 37 s (40 atoms, 9 k-points) on 16 vCPUs (Intel Xeon), summing to 4.1 min.", "r²SCAN+U search for the lowest filling of the orbitals, 2 runs (20 atoms, 4 k-points, spin-polarised, light settings): 1.9 to 10 min each on 4 vCPUs (Intel Xeon).", "r²SCAN+U relaxation, 3 runs (20 atoms, spin-polarised): from 3.6 min (60 k-points, 2 steps) to 5.1 min (12 k-points, 12 steps) on 16 vCPUs (Intel Xeon), summing to 14 min.", "r²SCAN+U single point with band energies, 3 runs (20 atoms, spin-polarised): from 51 s (12 k-points, bands at 17 k-points) to 2.6 min (60 k-points, bands at 45 k-points) on 16 vCPUs (Intel Xeon), summing to 5.8 min.", "r²SCAN+U+SOC single point with band energies (20 atoms, 12 k-points, bands at 17 k-points): 8.6 min on 16 vCPUs (Intel Xeon).", "r²SCAN+U+SOC single point with band energies (20 atoms, 12 k-points, with a search for the band edges over many further k-points): 23 min on 32 vCPUs (Intel Xeon).", "Together these used 23 vCPU-hours."]}}